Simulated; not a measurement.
{"formula": "Co3Sn2Se2", "space_group": "R-3m", "property": "plasma frequency and Fermi velocity", "method": {"name": "r²SCAN", "program": "The DFT code and BoltzTraP2 26.3.1", "known_error": "In our tests on 28 metals, its plasma frequencies missed the measured ones by 13% in the median and were mostly too high, most of all in the magnets Fe and FeSn, at 1.7 and 2.6 times the measured."}, "notes": ["BoltzTraP2 interpolated the bands from 1313 irreducible k-points. The sums over the Fermi surface are at 300 K, without spin–orbit coupling. The plasma frequency is Drude's, unscreened. All electrons are taken to have one mean free path λ, which isn't calculated. Correlations that make electrons heavier are left out.", "These are the figures of the magnetic order that is given, and can change much with that order.", "The remaining notes are on the crystal's structure and ground state.", "r²SCAN can give a metal moments that are too large, or that the real one lacks, and can choose the wrong order.", "r²SCAN puts the magnetic metals Cr, Fe and Co too low in energy beside many of their compounds, so this crystal's energy above the hull may be too high."], "values": {"plasma_frequency_eV": 1.68, "rms_fermi_velocity_1e5_m_per_s": 2.42, "resistivity_times_mean_free_path_1e-16_ohm_m2": 45.8, "lowest_plasma_frequency_eV": 1.55, "highest_plasma_frequency_eV": 1.91, "resistivity_times_mean_free_path_along_best_axis_1e-16_ohm_m2": 33.2, "resistivity_times_mean_free_path_along_worst_axis_1e-16_ohm_m2": 56.4, "spin_polarisation_of_current_percent": 100}, "structure": {"cell": {"a": 5.424, "c": 13.614}, "sites": [["Co", "9d", 0.5, 0, 0.5], ["Sn", "3a", 0, 0, 0], ["Sn", "3b", 0, 0, 0.5], ["Se", "6c", 0, 0, 0.2861]], "relaxed_in": "r²SCAN", "starting_structure": "a calculated one from the Alexandria database"}, "ground_state": {"method": "r²SCAN", "program": "dft", "energy_above_hull_meV_per_atom": 155, "magnetic_order": "ferromagnetic"}, "notes_on_the_results": {"notes": ["The plasma frequency is 1.55 eV in the ab plane and 1.91 along c, with a root mean square of 1.68.", "The resistivity times λ is 56.4 × 10⁻¹⁶ Ω m² in the ab plane and 33.2 along c, with a harmonic mean of 45.8.", "The mean plasma frequency is 1.68 eV for the majority spin and 0.03 eV for the minority spin, which add in squares. In these sums the two spins have 0.30 and 0.00 states per eV and atom. With one relaxation time, the current's spin polarisation is 100%, in favour of the majority spin."]}, "run_times": {"this_property": ["r²SCAN single point with band energies, 8 runs (7 atoms, 1,024 k-points, spin-polarised): from 12 s (bands at 85 k-points) to 57 s (bands at 656 k-points) on 16 vCPUs (Intel Xeon), summing to 4.4 min.", "BoltzTraP2, band interpolation and Boltzmann transport, 4 runs (7 atoms, 9 bands): from 4 s (85 irreducible k-points) to 11 s (1,313 irreducible k-points) on 4 vCPUs (AMD EPYC), summing to 25 s.", "Together these used 73 vCPU-minutes."]}}